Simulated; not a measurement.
{"formula": "RuIrCuSi", "space_group": "F-43m", "property": "optical response and colour of a metal", "method": {"name": "r²SCAN", "program": "dft", "known_error": "In our tests on 21 metals, its reflectance near 633 nm missed the measured one by 4 percentage points in the median, but by 19 to 28 in copper, TiN and AuAl₂, and in an earlier test by 38 in VN."}, "notes": ["The spectrum is that of independent particles, without local fields or spin–orbit coupling. The free electrons' damping isn't calculated, but taken as 0.1 eV. The transitions between bands are smeared by 0.1 eV, and their lifetimes, which would smooth peaks and dips, are left out.", "A reflectance is a flat surface's at normal incidence, and the colour is that of its mirror reflection in daylight. They and ε are means over polarisations. The film is free-standing and has that mean ε, and the sunlight is AM1.5G. The sphere is far smaller than the wavelength, and a value for a range is a mean over photon energy. The dip is the lowest clear local minimum from 390 to 750 nm, and its place is only rough.", "r²SCAN puts the filled d bands of Cu too high, so any transitions from them begin too low, in a true metal by some tenths of an eV.", "The lowest plasmon is taken as the first energy at which ε₁ rises through zero with an ε₂ under 2, or under 5 if that zero is sharp. The strongest peak of energy loss can lie far higher. Over 8 eV ε₁ often grazes zero, so the plasmon can be many eV wide, and another zero could have counted. Its energy hasn't been tested against measurement."], "values": {"unscreened_plasma_energy_of_free_electrons_eV": 6.0, "lowest_plasmon_eV": 20.49, "interband_onset_eV": null, "reflectance_percent": {"450 nm": 50, "550 nm": 44, "633 nm": 45, "650 nm": 46}, "permittivity_at_633_nm": {"ε1": 0.16, "ε2": 12}, "dip_in_reflectance": {"wavelength_nm": 540, "reflectance_percent": 44}, "interband_ε2": {"0.5 eV": 63, "0.75 eV": 28, "1 eV": 24, "1.25 eV": 18, "1.5 eV": 18, "2 eV": 12, "3 eV": 13, "5 eV": 8.9}, "colour_CIELAB": {"L*": 73, "a*": 3, "b*": -5, "C*": 5}, "sunlight_absorbed_by_an_opaque_piece_percent": 39, "daylight_through_a_10_nm_film_percent": 32, "absorption_of_a_small_sphere_in_water_um2_per_um3": {"400 to 700 nm": 17, "700 to 1350 nm": 6.2}, "mean_interband_ε2_from_800_to_2500_nm": 29}, "structure": {"cell": {"a": 5.856}, "sites": [["Ru", "4a", 0, 0, 0], ["Ir", "4b", 0.5, 0.5, 0.5], ["Cu", "4c", 0.25, 0.25, 0.25], ["Si", "4d", 0.75, 0.75, 0.75]], "relaxed_in": "r²SCAN", "starting_structure": "a calculated one from the Alexandria database"}, "ground_state": {"method": "r²SCAN", "program": "dft", "energy_above_hull_meV_per_atom": 84, "magnetic_order": "none"}, "notes_on_the_results": {"notes": ["The mean ε₁ first rises through zero at 1.95 eV, but with an ε₂ of 12 that is too damped to count as a plasmon. The lowest zero that is sharp, or has little loss, is the plasmon at 20.49 eV.", "Up to 8 eV, the mean ε₂ of the transitions between bands has local peaks of 16 at 2.7 eV and 13 at 4.1 eV. It is already over 1 at 0.3 eV, the lowest energy that is looked at, so no onset is given. A clear window, in which it stays under 1 just above the plasmon, is looked for only where the plasmon lies under 5 eV.", "Between 0.5 and 5 eV, a small sphere of it in water absorbs with its most prominent peak at 3.56 eV, where its cross-section for each volume is 32 μm² per μm³ and ε is 1.1 + 9.5i. By 5 eV that cross-section has risen further, to 43. The sphere's plasmon needs ε₁ near −3.5 and a small ε₂."]}, "run_times": {"this_property": ["r²SCAN single point with independent-particle optics (4 atoms, 11×11×11 k-mesh, 56 bands, k·p interpolation between the k-points): 39 s on 4 vCPUs (Intel Xeon)."]}}